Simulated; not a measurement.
{"property": "core-level binding energies and their shifts (XPS)", "surface": "bare monoclinic HfO₂(-111)", "species": "ClF3 (chlorine trifluoride), after a reaction on the surface. It is split into ClF (bonded to the surface's O) and 2 × F (bonded to the surface's Hf). Within the adsorbate 2 Cl–F bonds opened. Within the slab 2 Hf–O bonds opened.", "structure_from": "r²SCAN+rVV10 in our DFT code relaxed it, after a search with a learned potential. That search was for the whole adsorbate and met this product on the way, so other products may lie lower, and the barrier to it wasn't calculated. In that functional it lies at -3.89 eV from the clean slab and the free adsorbate.", "series": ["Core levels of the products of the adsorption of fluorinating gases on bare monoclinic HfO₂(-111), changing the gas", "Core levels of the products of the adsorption of the compounds MF3 on bare monoclinic HfO₂(-111), changing the central atom M", "Core levels of the products of the adsorption of ClF3 on bare oxides, changing the oxide", "Core levels of the products of the adsorption of ClF3 on monoclinic HfO₂(-111), changing how the surface is ended"], "slab": "The slab was cut from the bulk crystal, with 3 trilayers, of which the lowest is held. Its back is bare and relaxed. Here its cell has 72 O, 36 Hf, Cl and 3 F in all, on 1.31 nm², which makes 0.76 of the added species per nm².", "definition": "A binding energy is the energy that takes one electron out of that atom's core shell, with the other electrons relaxed and the nuclei held, as in the main line of an X-ray photoelectron spectrum (XPS). It counts from the clean face's vacuum level, with the substrate's own lines held where they are on the clean face, as spectra are aligned in practice. A measured spectrum counts from the sample's Fermi level, and so lies several eV lower, so it's the distances between the lines here, the substrate's included, that compare with one. A shift is this line less the other, so that a positive one is a higher binding energy. Its initial-state part is the change in the depth of the shell's Kohn–Sham level without a hole, and its final-state part is the rest, which is negative where the hole is better screened. Satellites, multiplets and vibrations are left out.", "method": "Plane-wave PAW DFT in VASP 6.6.1, in r²SCAN, HSE06 and PBEsol, all on that one structure, with a cutoff of 450 eV, real-space projectors, Gaussian smearing of 0.05 eV, the Γ point, and the Coulomb kernel cut off across the vacuum. The PAW files are O, Hf_sv_GW, Cl_GW and F. Each energy is the difference of two self-consistent total energies, with and without the hole (ΔSCF). The hole is spherical and has no spin, and the rest of the core is frozen. The runs have no spin. The electron leaves the slab. Our own classical correction turns the thin slab, with a hole in every cell, into a thick solid with one hole. It treats the hole as a charge in a layered dielectric (after Komsa and Pasquarello, Phys. Rev. Lett. 110, 095505, 2013), whose permittivity is the slab's own answer to a field in r²SCAN. With a hole the bands' fillings are held, with few or no empty bands, so VASP's warnings of too few bands and of their order are expected. The energy is minimised until a step gains under 3 meV, or for at most 16 steps (twice, if those still gain over 30), in PBEsol from the ground state's orbitals, and then in each other functional from the last one's. That aims at the state which grows out of the ground state, though where the hole pulls an empty level down, electrons can drift into it. Charges are Bader's, from critic2, and count the hole's own. They're only a rough guide to a shift, since a hole makes its atom's basin swell, and the border between two atoms of one element moves easily. So a species' gain of Bader electrons overstates what the hole draws from the slab, most of all where its atom is bonded to the surface. A bond here is a distance within about 0.4 Å of the sum of two covalent radii.", "scale": "The calculation gives only differences, so each functional is made to match one measured line of each element, which no shift depends on: Cl 2p3/2 at 207.39 eV in HCl gas (as given by Beach, 1985); F 1s at 694.31 eV in HF gas (as given by Beach, 1985); Hf 4f7/2 at 14.2 eV from the Fermi level in hafnium (as given by the X-Ray Data Booklet), with HSE06 made to match r²SCAN on HfCl4 gas instead; O 1s at 539.9 eV in H2O gas (as given by Ozaki et al., 2016). ", "known_errors": "Our lab check was on OH, water and small molecules on oxides, half of them on TiO₂. r²SCAN missed 14 measured shifts between two lines of one element in one sample by 0.30 eV on average, or 11% of their mean size (HSE06 by 0.31 eV and PBEsol by 0.29 eV), and by 1.1 at most, and had the right sign in 14 of the 14 of 0.2 eV or more. It missed 4 distances between lines of unlike elements by 0.34 eV on average, or 0.16% (HSE06 by 0.26 eV and PBEsol by 0.53 eV), and by 0.5 at most. That met our own marks. It had no case like this one, with such a species on this sort of substrate, so these values' errors may be larger. A transition metal's own line in a compound is less sure: r²SCAN missed 6 measured shifts of Ti, Cr, Fe and Co between gases by 0.45 eV on average, or 18% (HSE06 by 0.30 eV). The scale of Hf is set in a metallic crystal, and carries over to other materials less well. On such scales r²SCAN's binding energies of gases were off from measurements by -0.1 to +0.1 eV for Sn, -1.2 to -0.3 eV for Ti, -1.1 to -0.3 eV for Cr, +0.3 to +0.4 eV for Fe and +0.2 to +0.9 eV for Co (at most 0.3%), and no other element was tested. A distance between such a line and another element's has that error too, and shifts between like compounds should be surer. On the molecules by which we chose the PAW files, r²SCAN's shifts differed on average from those of all-electron PySCF, whose whole core relaxes, by 0.09 eV for Cl (3%; 7 molecules; 0.03 eV in the final-state part alone), 0.03 eV for F (3%; 8 molecules; 0.01 eV in the final-state part alone), 0.04 eV for Hf (2%; 3 molecules; 0.25 eV in the final-state part alone) and 0.03 eV for O (2%; 8 molecules; 0.05 eV in the final-state part alone). In tests on a few insulators and semiconductors, a line moved by 0.03 eV on average and 0.16 at most with the holes twice as far apart, at the same coverage (21 holes, in PBEsol); by 0.03 eV on average and 0.10 at most with a thicker slab (9 holes, in PBEsol); by 0.01 eV on average and 0.08 at most with a finer k-mesh (15 holes, in PBEsol); by 0.03 eV on average and 0.13 at most with a cutoff of 600 eV and exact projectors (9 holes, in r²SCAN). Between our thin slabs of one compound, the distance of the substrate's own lines from each other varies by up to about 0.4 eV (0.7 in SrTiO₃). No shift of a surface species from a free molecule was checked against measurements, and such a one also has the error of the face's vacuum level. The lines are for this coverage, and include the field of the species in the other cells. In three PBEsol tests outside metals, a quarter of the coverage moved a line by 0.14 to 0.37 eV, or 14 to 27% of the species' change to the vacuum level. A line also depends on its structure: bonds 0.02 Å shorter moved one molecule's Hf 4f by 0.22 eV.", "substrate": {"about": "Its own lines are of a hole on one atom near the clean slab's middle, which is only 4 Å under its outermost atoms, moved by their initial-state shifts to the mean of that element's atoms there.", "binding_energy_eV": {"Hf 4f7/2": {"r²SCAN": 21.57, "HSE06": 21.54, "PBEsol": 21.24}, "O 1s": {"r²SCAN": 535.48, "HSE06": 535.48, "PBEsol": 535.65}}, "standard_deviation_of_those_atoms'_levels_in_r²SCAN_eV": {"Hf": 0.1, "O": 0.33}, "electronic_permittivity_in_the_slab's_middle_in_r²SCAN": 4.5, "change_of_the_vacuum_level_from_the_clean_face's_in_r²SCAN_eV": -0.05}, "lines": [{"line": "Cl 2p3/2", "atom": "Cl1", "which_is": "Cl in ClF, bonded to F, and to O of the surface", "atoms_like_it_with_itself": 1, "bond_lengths_ang": {"F": [1.67], "surface O": [1.51]}, "height_over_the_clean_face's_outermost_heavy_atom_ang": 2.0, "binding_energy_eV": {"r²SCAN": null, "HSE06": null, "PBEsol": null}}, {"line": "F 1s", "atom": "F2", "which_is": "F, bonded to 3 Hf of the surface", "atoms_like_it_with_itself": 1, "bond_lengths_ang": {"surface Hf": [2.14, 2.38, 2.43]}, "height_over_the_clean_face's_outermost_heavy_atom_ang": -0.7, "binding_energy_eV": {"r²SCAN": 690.76, "HSE06": 690.69, "PBEsol": 690.7}, "shifts": [{"from": "free ClF3's F bonded to Cl (the mean of 3 such atoms, at 693.16 eV in r²SCAN, which lie from 692.35 to 694.77)", "eV": {"r²SCAN": -2.4, "HSE06": -2.43, "PBEsol": -2.48}, "initial-state_part_in_r²SCAN_eV": -1.11, "final-state_part_in_r²SCAN_eV": -1.29}], "in_r²SCAN": {"bader_charge_without_and_with_the_hole_e": [-0.8, -0.05], "species'_gain_of_bader_electrons_with_the_hole": 0.19, "correction_for_the_hole's_images_already_included_eV": 2.27}}, {"line": "F 1s", "atom": "F3", "which_is": "F, bonded to Hf of the surface", "atoms_like_it_with_itself": 1, "bond_lengths_ang": {"surface Hf": [1.99]}, "height_over_the_clean_face's_outermost_heavy_atom_ang": 0.7, "binding_energy_eV": {"r²SCAN": 689.78, "HSE06": 689.71, "PBEsol": 689.81}, "shifts": [{"from": "free ClF3's F bonded to Cl (the mean of 3 such atoms, at 693.16 eV in r²SCAN, which lie from 692.35 to 694.77)", "eV": {"r²SCAN": -3.38, "HSE06": -3.4, "PBEsol": -3.36}, "initial-state_part_in_r²SCAN_eV": -2.03, "final-state_part_in_r²SCAN_eV": -1.35}], "in_r²SCAN": {"bader_charge_without_and_with_the_hole_e": [-0.71, 0.01], "species'_gain_of_bader_electrons_with_the_hole": 0.24, "correction_for_the_hole's_images_already_included_eV": 2.43}}, {"line": "F 1s", "atom": "F4", "which_is": "F in ClF, bonded to Cl", "atoms_like_it_with_itself": 1, "bond_lengths_ang": {"Cl": [1.67]}, "height_over_the_clean_face's_outermost_heavy_atom_ang": 3.1, "binding_energy_eV": {"r²SCAN": null, "HSE06": null, "PBEsol": null}}, {"line": "Hf 4f7/2", "atom": "Hf5", "which_is": "surface Hf bonded to 5 O, and to 2 F of the species", "atoms_like_it_with_itself": 1, "bond_lengths_ang": {"O": [2.0, 2.11, 2.11, 2.13, 2.23], "species F": [1.99, 2.43]}, "height_over_the_clean_face's_outermost_heavy_atom_ang": -1.3, "binding_energy_eV": {"r²SCAN": 21.85, "HSE06": 21.84, "PBEsol": 21.5}, "shifts": [{"from": "the substrate's own line", "eV": {"r²SCAN": 0.28, "HSE06": 0.3, "PBEsol": 0.26}, "initial-state_part_in_r²SCAN_eV": 0.04, "final-state_part_in_r²SCAN_eV": 0.24}], "in_r²SCAN": {"bader_charge_without_and_with_the_hole_e": [2.68, 2.85], "correction_for_the_hole's_images_already_included_eV": 2.21}}, {"line": "O 1s", "atom": "O6", "which_is": "surface O bonded to Hf, and to Cl of the species", "atoms_like_it_with_itself": 1, "bond_lengths_ang": {"Hf": [2.29], "species Cl": [1.51]}, "height_over_the_clean_face's_outermost_heavy_atom_ang": 1.2, "rerun": "So r²SCAN and HSE06 were run again from r²SCAN's own ground state, which stops sooner, with less of that transfer, and those are the values here. Where a transfer is real, the first value may be the better one. PBEsol's correction for the images takes the new dipole too. At first r²SCAN gave 538.67 eV.", "doubt": "Its energy was slow to settle, probably as electrons drifted into a level that the hole pulls down. So every functional's value may include some or all of that transfer, and a measured line may be split, or lie higher. ", "binding_energy_eV": {"r²SCAN": 538.84, "HSE06": 538.97, "PBEsol": 538.76}, "shifts": [{"from": "the substrate's own line", "eV": {"r²SCAN": 3.36, "HSE06": 3.49, "PBEsol": 3.1}, "initial-state_part_in_r²SCAN_eV": 2.46, "final-state_part_in_r²SCAN_eV": 0.9}], "in_r²SCAN": {"bader_charge_without_and_with_the_hole_e": [-0.86, -0.52], "correction_for_the_hole's_images_already_included_eV": 2.55}}, {"line": "Hf 4f7/2", "atom": "Hf7", "which_is": "surface Hf bonded to 5 O, and to F of the species", "atoms_like_it_with_itself": 1, "bond_lengths_ang": {"O": [1.96, 2.06, 2.07, 2.09, 2.25], "species F": [2.14]}, "height_over_the_clean_face's_outermost_heavy_atom_ang": -1.2, "binding_energy_eV": {"r²SCAN": 21.92, "HSE06": 21.93, "PBEsol": 21.59}, "shifts": [{"from": "the substrate's own line", "eV": {"r²SCAN": 0.36, "HSE06": 0.39, "PBEsol": 0.35}, "initial-state_part_in_r²SCAN_eV": 0.17, "final-state_part_in_r²SCAN_eV": 0.19}], "in_r²SCAN": {"bader_charge_without_and_with_the_hole_e": [2.62, 2.77], "correction_for_the_hole's_images_already_included_eV": 2.18}}, {"line": "Hf 4f7/2", "atom": "Hf8", "which_is": "surface Hf bonded to 6 O, and to F of the species", "atoms_like_it_with_itself": 1, "bond_lengths_ang": {"O": [1.98, 2.01, 2.04, 2.23, 2.25, 2.29], "species F": [2.38]}, "height_over_the_clean_face's_outermost_heavy_atom_ang": -0.8, "binding_energy_eV": {"r²SCAN": 21.51, "HSE06": 21.51, "PBEsol": 21.19}, "shifts": [{"from": "the substrate's own line", "eV": {"r²SCAN": -0.05, "HSE06": -0.03, "PBEsol": -0.05}, "initial-state_part_in_r²SCAN_eV": -0.22, "final-state_part_in_r²SCAN_eV": 0.17}], "in_r²SCAN": {"bader_charge_without_and_with_the_hole_e": [2.63, 2.79], "correction_for_the_hole's_images_already_included_eV": 2.25}}], "agreement_of_the_functionals": {"shifts_whose_sign_they_agree_on": 5, "shifts_whose_sign_they_disagree_on": 0, "other_shifts_within_0.1_eV_of_zero_in_one_or_more": 1, "their_mean_span": "0.10 eV, or 6% of the shifts' mean size"}, "clean_face's_top_atoms'_binding_energies_in_r²SCAN_eV": ["O bonded to 2 Hf, 0.0 Å deep: 534.35", "Hf bonded to 6 O, 1.4 Å deep: 21.67", "O bonded to 3 Hf, 0.5 Å deep: 535.17", "Hf bonded to 7 O, 1.4 Å deep: 21.33", "O bonded to 4 Hf, 2.2 Å deep: 535.37", "O bonded to 3 Hf, 1.0 Å deep: 535.04", "O bonded to 3 Hf, 2.5 Å deep: 535.28"], "structure": {"about": "In Å, with z along the outward normal. The atoms with lines are numbered, and the rest of the species and the slab's nearest atoms follow.", "cell_ang": [[11.87, 0.0, 0.0], [-4.945, 11.033, 0.0], [0.0, 0.0, 22.0]], "atoms": ["Cl1 0.00 0.00 0.00", "F2 0.26 -0.83 -2.70", "F3 -1.90 -0.35 -1.36", "F4 1.28 -0.08 1.06", "Hf5 -2.02 -0.27 -3.34", "O6 0.24 1.25 -0.82", "Hf7 0.61 -2.87 -3.25", "Hf8 1.23 1.33 -2.89", "O 0.60 -3.09 -5.20", "O 2.72 0.36 -2.03", "O -3.94 -0.82 -3.26", "O 2.46 2.92 -3.01", "O 2.08 0.42 -4.50", "O -0.63 -4.32 -2.49", "O 1.80 -4.54 -3.05", "O 2.59 -2.20 -3.12", "O -0.69 1.21 -4.05", "O -3.11 1.53 -3.27", "O -1.44 -2.23 -3.92", "O -2.31 -0.35 -5.55", "O 0.04 3.19 -2.55", "Hf 3.74 -0.49 -3.46", "Hf 3.72 -3.95 -3.51", "Hf -5.11 0.95 -3.26", "Hf 0.50 -6.22 -2.95", "Hf -2.51 -4.15 -3.45", "Hf 1.22 4.69 -3.23", "Hf -1.17 -2.17 -6.05", "Hf -1.84 3.17 -3.48", "O -3.58 -3.27 -2.05", "Hf -0.99 1.22 -6.29", "O 0.13 -0.61 -6.23"]}, "run_times": ["the ground state of a slab in VASP, in PBEsol and then r²SCAN and then HSE06, with its answer to a field (112 atoms): 4,165 s on 16 vCPUs (AMD EPYC).", "a core hole of a slab in VASP, in PBEsol and then r²SCAN and then HSE06, 8 runs (112 atoms): 1,438 to 2,721 s each on 16 vCPUs (AMD EPYC, Intel Xeon).", "a core hole of a slab in VASP, in r²SCAN and then HSE06, 3 runs (112 atoms): 2,136 to 2,724 s each on 16 vCPUs (AMD EPYC, Intel Xeon)."]}